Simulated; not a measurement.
{"property": "adsorption energy", "adsorbate": "NH2", "adsorbate_name": "amino radical", "adsorbate_formula": "H2N", "surface": "dried amorphous SiO₂, with strained, exposed Si and 1.4 free OH per nm²", "series": ["Adsorption of NHx on dried amorphous SiO₂, with strained, exposed Si and 1.4 free OH per nm², changing the number of H", "Adsorption of the radicals CH3, NH2, OH and F on dried amorphous SiO₂, with strained, exposed Si and 1.4 free OH per nm², changing the element", "Adsorption of NH2 on amorphous SiO₂, changing how the surface is ended"], "definition": "The energy of the slab with one adsorbate, less those of the relaxed clean slab and the free adsorbate, so that a negative one means binding. It has no zero-point, thermal or spin–orbit term.", "method": "Plane-wave PAW DFT, with a dipole correction and Gaussian smearing of 0.01 eV, extrapolated to none. r²SCAN+rVV10 relaxed the slabs at a cutoff of 570 eV with the Γ point. rev-vdW-DF2, RPBE-D3, HSE06-D3 and ωB97M-V are self-consistent single points on those structures, at 510 eV (570 for ωB97M-V). D3 is the dftd3 library's, with zero damping for RPBE and Becke–Johnson damping for HSE06. The free adsorbate is in a box, at Γ. The DFT code's cutoffs are the middle of a smooth edge, and its single points have its search for lower electronic states. Its runs with the adsorbate are spin-polarised, with the total moment held.", "slab": "The slab was cut from a glass that the learned potential PET-MAD-S 1.6 quenched from the melt, and that r²SCAN+rVV10 relaxed to zero stress. Its lower part is held, and the cut bonds there are capped with H or OH. That potential chose which silanols to condense, and annealed the top, and r²SCAN+rVV10 then chose among several forms. Its cell has 58 O, 29 Si and 8 H, and one adsorbate on one side, which is 0.69 per nm².", "search": "The learned potential PET-MAD with D3 proposed poses from 80 starts and 24 further moves. DFT took a few steps in 7 trials, and went on to relax 3. The search was for the whole molecule, and didn't look for its reactions, whose products may lie much lower. Starts were put in contact, so a barrier may lie between the gas and a structure here.", "known_errors": "Against 14 measured energies of small molecules on hydroxylated silica, r²SCAN+rVV10 failed our check. It missed them by 0.51 eV on average (95% of their mean), mostly binding too strongly, and changes between like cases by 0.30 eV (326%). The other methods' errors in the energies were 83% in rev-vdW-DF2, 78% in RPBE-D3, 101% in HSE06-D3 and 93% in ωB97M-V. All but one of those cases set a powder against the best site of a small patch of glass, which has deep hollows and strained Si. They leave out additions across a Si–O bond, by a rule made after the first results. On quartz, the one crystal, r²SCAN+rVV10's error was 5%. None of those adsorbates was a radical or a reactive fragment. In 76 adsorptions of molecules on silicon and, less often, its oxide and nitride, mostly weak ones, the mean differences from our values corrected to CCSD(T) were 8% (0.05 eV) for r²SCAN+rVV10, 10% for rev-vdW-DF2, 12% for ωB97M-V, 15% for RPBE-D3 and 17% for HSE06-D3. In 70 random cases, two searches that were at least as thorough as this one differed by over 0.05 eV in five (by up to 1.2 eV, or about 50%), and in a sixth only one of them found a minimum with the molecule whole. So a lower structure is missed in a few per cent or more. In 25 cases, 1.3 to 2 times the area moved the energy by 0.02 eV on average (1%), and 0.19 at most. In 27 cases on nine crystalline faces, a slab half as thick again moved it by 0.01 eV on average (1%) and 0.08 at most, but on rutile TiO₂(110) the thickness moved it by up to 0.3 eV (12%). ", "notes": ["This is one patch of 1.5 nm² of one glass, whose sites differ from each other and from other patches'. It has strained small rings, and hollows about 5 Å deep. Its two silanols are a vicinal pair, with no hydrogen bond. One top Si is strongly flattened, and may be unusually reactive.", "The energies here count from a higher, metastable form."], "in_r²SCAN+rVV10": {"geometry": {"about": "A bond here is a distance within 0.4 Å of the sum of two covalent radii, or 0.3 Å with H.", "binding": "Its N is bonded to 1 Si of the surface.", "bonds_to_the_surface": {"adsorbate N (which had bonds to 2 H) to surface Si (which had bonds to 4 O)": {"ang": [1.81], "bond_index_ICOBI": [0.57]}}, "height_of_its_lowest_N_over_the_outermost_O_ang": 0.17, "its_most_changed_bonds_free_and_adsorbed_ang": {"N–H": [[1.026, 1.013], [1.026, 1.014]]}, "angles_free_and_adsorbed_deg": {"at its bonded N": [[102.8], [112.8]]}, "largest_move_in_the_slab_but_for_H_ang": {"O": 0.36}, "shortest_distance_to_its_periodic_images_ang": 10.89}, "parts_of_the_energy_eV": {"straining_the_slab": 1.0, "straining_the_adsorbate": 0.06, "joining_the_two_in_those_shapes": -2.56}, "rVV10's_term_within_the_whole_eV": -0.11, "bader_charges_e": {"net_on_the_adsorbate's_atoms": -0.17, "at_its_closest_bonds_before_and_after": {"adsorbate N (which had bonds to 2 H)": [-0.67, -1.07], "surface Si (which had bonds to 4 O)": [3.31, 3.33]}}, "dipole_of_the_free_adsorbate_debye": 1.77, "shift_of_the_vacuum_level_on_adsorption_eV": -0.57, "moments_muB": {"free_adsorbate": 1.0, "clean_slab": 0.0, "slab_with_the_adsorbate": 1.0, "of_which_on_the_adsorbate_by_hirshfeld": 0.7, "largest_on_an_atom_of_the_slab": {"O": 0.25}}, "vibrations": {"about": "Harmonic and unscaled. The slab is fixed but for atoms bonded to the adsorbate (unless 6.5 or more times as heavy as their partner), so some modes are partly the slab's. The zero-point change is with all of it fixed. The adsorbed list has only modes with over 12% of their kinetic energy on the adsorbate. Modes against the surface are rough, and those under 100 cm⁻¹ aren't listed.", "free_per_cm": [3455, 3361, 1531], "adsorbed_per_cm": [3618, 3504, 1538, 766, 691, 625, 560, 347, 300, 216, 138], "change_of_zero_point_energy_on_adsorption_eV": 0.18}, "other_relaxed_structures": [{"binding": "Its N is bonded to 1 Si of the surface. It donates 1 hydrogen bond.", "closest_bonds": ["adsorbate N (which had bonds to 2 H) to surface Si (which had bonds to 4 O), 1.81 Å"], "energy_from_the_same_zero_eV": -1.32}], "structure": {"about": "In Å, from the slab's nearest atom, with z along the outward normal.", "cell_ang": [[12.048, 0.0, 0.0], [-0.184, 12.041, 0.0], [0.0, 0.0, 27.0]], "adsorbate": ["N 0.94 -0.39 1.50", "H 0.77 -1.24 2.03", "H 1.86 0.00 1.66"], "nearest_atoms_of_the_slab": ["Si 0.00 0.00 0.00", "O 0.97 -1.46 -0.49", "O -0.68 1.45 0.59", "O 1.02 0.93 -0.96", "O -1.48 -0.86 0.12", "Si 2.20 -1.89 -1.51", "O 3.20 -0.68 -1.91", "H 2.26 3.94 1.63", "Si -2.01 2.25 0.23", "O 3.16 -3.07 -0.94"]}}, "orbital_levels_from_the_vacuum_eV": {"about": "A thin slab's edges differ from a thick crystal's, and may be those of either face. An empty level within 1.2 eV of the vacuum is left out.", "r²SCAN+rVV10": {"clean_slab_over_the_whole_zone": {"highest_filled": -8.0, "lowest_empty": -2.19}, "free_adsorbate": {"highest_filled": -7.51, "lowest_empty": -3.56}, "with_the_adsorbate_on_the_mesh": {"highest_filled": -7.14, "lowest_empty": -5.67, "shares_of_those_on_the_adsorbate": [0.0, 0.69]}}, "HSE06": {"clean_slab_over_the_whole_zone": {"highest_filled": -8.93, "lowest_empty": -2.01}, "free_adsorbate": {"highest_filled": -8.4, "lowest_empty": -3.23}, "with_the_adsorbate_on_the_mesh": {"highest_filled": -8.02, "lowest_empty": -5.33, "shares_of_those_on_the_adsorbate": [0.0, 0.7]}}}, "runs_below": "They are those on the slab with its adsorbate, and any that ran out of memory. The references' had like inputs, and are left out with their warnings. The first steps were stopped after six on purpose, which the DFT code can call a failure.", "run_times": ["search for poses with the learned potential PET-MAD-S 1.6.0 and D3 (98 atoms): 690 s on 16 vCPUs (Intel Xeon).", "r²SCAN+rVV10 first steps from several poses in the DFT code, 2 runs (98 atoms): 369 to 473 s each on 8 vCPUs (AMD EPYC).", "r²SCAN+rVV10 relaxation, 3 runs (98 atoms): 171 to 236 s each on 8 vCPUs (AMD EPYC).", "r²SCAN+rVV10 forces at displaced structures, for vibrations, in the DFT code (98 atoms): 1,347 s on 8 vCPUs (AMD EPYC).", "r²SCAN+rVV10 single point, 2 runs (98 atoms): 123 to 297 s each on 8 vCPUs (AMD EPYC).", "rev-vdW-DF2 and RPBE single points (98 atoms): 142 s on 8 vCPUs (AMD EPYC).", "HSE06 single point (98 atoms): 21 s on one H200.", "ωB97M-V single point (98 atoms): 34 s on one H200."]}